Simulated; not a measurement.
{"formula": "HgSnSe", "space_group": "P3m1", "property": "orbital make-up of the electronic states", "method": {"name": "r²SCAN+rVV10, with Löwdin's projections of the states", "program": "our DFT code", "known_error": "In our tests on 61 crystals, our DFT code and VASP agreed within 0.05 eV on a centre and 1 point on a share nine times in ten, but another choice of orbitals often changes a share by 10 to 60% of itself, and typically moves a centre by 0.1 eV, or by 0.3 for an early metal's d and 0.7 for a metal's p."}, "notes": ["Our DFT code projects the states on free atoms' orbitals, made orthogonal by Löwdin's method, and our own script averages over energy, so counts and shares are approximate.", "A shell's centre is the mean energy of the middle 80% of its filled states, over all its element's atoms, and its marks are the means around their 10% and 90% points. Its count includes its share of the bonds, so a formally empty shell has one too.", "Energies are from the Fermi level, and states are counted down to −17 eV. A shell may have gaps between its marks, so its centre is a mean and needn't be a level. Weight in a distant band can pull a mark far out, and the centre too.", "Densities of states are of both spins, and are converged to about 5%, except beside narrow peaks and in dips. Those at the Fermi level are averaged over about 0.1 eV, so beside a steep edge they take in its tail.", "The rest of the states lies in shells that aren't named, such as most elements' outer s, or in no orbital, as between the atoms. Most metals' empty p shells aren't projected on, so their neighbours' counts and shares take in part of that weight.", "These states are calculated without spin–orbit coupling, which would split Hg 5d, Se 4p and Sn 5p."], "caution": "The crystal's structure or ground state is in some doubt; see the notes after the results.", "values": {"filled_shells": {"Hg 5d": {"electrons_per_atom": 9.9, "centre_eV": -7.36, "lower_mark_eV": -7.7, "upper_mark_eV": -7.0}, "Sn 5s": {"electrons_per_atom": 1.9, "centre_eV": -6.89, "lower_mark_eV": -9.7, "upper_mark_eV": -1.5}, "Sn 5p": {"electrons_per_atom": 2.1, "centre_eV": null, "lower_mark_eV": null, "upper_mark_eV": -1.6}, "Se 4p": {"electrons_per_atom": 4.6, "centre_eV": -3.67, "lower_mark_eV": -7.0, "upper_mark_eV": -1.5}}, "states_at_the_fermi_level_per_eV_per_atom": 0.13, "mean_states_per_eV_per_atom_in_ranges_from_the_fermi_level": {"−1.5 to 0 eV": 0.23, "−0.3 to 0 eV": 0.11, "0 to 0.3 eV": 0.11, "0 to 1.5 eV": 0.44}, "shares_at_the_fermi_level_percent": {"Sn 5p": 32, "Se 4p": 31, "Sn 5s": 15, "the rest": 22}, "states_at_the_fermi_level_per_eV_per_atom_of_its_element": {"Hg 5d": 0.001, "Sn 5s": 0.058, "Sn 5p": 0.12, "Se 4p": 0.12}}, "structure": {"cell": {"a": 4.23, "c": 5.324}, "sites": [["Hg", "1a", 0, 0, 0], ["Sn", "1b", "1/3", "2/3", 0.3514], ["Se", "1c", "2/3", "1/3", 0.6195]], "relaxed_in": "r²SCAN+rVV10", "starting_structure": "a calculated one from the Alexandria database"}, "ground_state": {"method": "r²SCAN+rVV10", "program": "our DFT code", "energy_above_hull_meV_per_atom": 82, "magnetic_order": "none"}, "notes_on_the_results": {"notes": ["Part of Sn 5p lies far down, among the s bands, which pull its lower mark down to −10.8 eV, and can pull its centre too, which comes out at −4.31 eV, so neither is given as a value.", "Within 1.5 eV of the Fermi level the density of states, per eV and atom and averaged over about 0.1 eV, is highest (0.72) at +1.40 eV. Within 1.5 eV of the Fermi level it is lowest (0.083) at +0.10 eV.", "The remaining notes are on the crystal's structure and ground state.", "Another structure of this formula, one from Alexandria in space group Cmme, lies 39 meV per atom below the crystal.", "The ground state's bands, in r²SCAN+rVV10, touch or overlap only slightly, and that functional can close a real gap.", "Spin–orbit coupling takes the ground state's density of states at the Fermi level from 0.13 to 0.15 per eV per atom."]}, "run_times": {"this_property": ["Our DFT code, r²SCAN+rVV10 single point with density of states (3 atoms, 700 k-points, 4,212-point k-mesh for the density of states): 37 s on 4 vCPUs (AMD EPYC)."]}}